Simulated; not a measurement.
{"formula": "La6ZnGe2S14", "space_group": "P3", "property": "electric field gradients and quadrupole couplings", "method": {"name": "r²SCAN", "program": "dft", "known_error": "In our tests on 74 crystals, 83 quadrupole couplings of various elements lay typically 10% from the measured ones, and within 25% four times in five, though small ones can be far off."}, "notes": ["The gradients are for atoms at rest. Vzz is the tensor's principal value of largest size. A coupling is the size of eQVzz/h, for the isotope's tabulated quadrupole moment Q (Stone, IAEA, INDC(NDS)-0833, 2021). A site's number counts its element's sites in the structure's order.", "The remaining notes are on the crystal's structure and ground state.", "The gap in r²SCAN is typically 20 to 30% too narrow, by our tests."], "caution": "Some of these results are doubtful; see the notes after them.", "values": {"sites": {"La1": {"Vzz_1e21_V_per_m2": -9.19, "asymmetry": 0.98, "isotope": "139La", "quadrupole_coupling_size_MHz": 45.8, "highest_NQR_line_MHz": 8.8}, "La2": {"Vzz_1e21_V_per_m2": 7.97, "asymmetry": 0.92, "Vzz_axis": "at 53° to its shortest bond (to S)", "isotope": "139La", "quadrupole_coupling_size_MHz": 39.7, "highest_NQR_line_MHz": 7.73}, "Zn": {"Vzz_1e21_V_per_m2": 0.56, "asymmetry": 0.0, "isotope": "67Zn", "quadrupole_coupling_size_MHz": 1.65, "highest_NQR_line_MHz": 0.496}, "Ge1": {"Vzz_1e21_V_per_m2": -2.84, "asymmetry": 0.0, "isotope": "73Ge", "quadrupole_coupling_size_MHz": 13.5, "highest_NQR_line_MHz": 2.25}, "Ge2": {"Vzz_1e21_V_per_m2": -2.0, "asymmetry": 0.0, "isotope": "73Ge", "quadrupole_coupling_size_MHz": 9.47, "highest_NQR_line_MHz": 1.58}, "S1": {"Vzz_1e21_V_per_m2": 13.8, "asymmetry": 0.0, "isotope": "33S", "quadrupole_coupling_size_MHz": 23.2, "highest_NQR_line_MHz": 11.6}, "S2": {"Vzz_1e21_V_per_m2": 13.4, "asymmetry": 0.0, "isotope": "33S", "quadrupole_coupling_size_MHz": 22.5, "highest_NQR_line_MHz": 11.3}, "S3": {"Vzz_1e21_V_per_m2": 4.45, "asymmetry": 0.27, "isotope": "33S", "quadrupole_coupling_size_MHz": 7.47, "highest_NQR_line_MHz": 3.78}, "S4": {"Vzz_1e21_V_per_m2": 13.6, "asymmetry": 0.1, "isotope": "33S", "quadrupole_coupling_size_MHz": 22.8, "highest_NQR_line_MHz": 11.4}, "S5": {"Vzz_1e21_V_per_m2": 3.93, "asymmetry": 0.24, "isotope": "33S", "quadrupole_coupling_size_MHz": 6.6, "highest_NQR_line_MHz": 3.33}, "S6": {"Vzz_1e21_V_per_m2": 13.7, "asymmetry": 0.05, "isotope": "33S", "quadrupole_coupling_size_MHz": 23.1, "highest_NQR_line_MHz": 11.5}}}, "structure": {"cell": {"a": 10.365, "c": 5.853}, "sites": [["La", "3d", 0.125, 0.3547, 0], ["La", "3d", 0.357, 0.2301, 0.4952], ["Zn", "1a", 0, 0, 0.7433], ["Ge", "1b", "1/3", "2/3", 0.4188], ["Ge", "1c", "2/3", "1/3", 0.91], ["S", "1b", "1/3", "2/3", 0.7905], ["S", "1c", "2/3", "1/3", 0.2827], ["S", "3d", 0.0868, 0.2418, 0.5277], ["S", "3d", 0.1082, 0.5868, 0.2696], ["S", "3d", 0.2442, 0.159, 1.0015], ["S", "3d", 0.522, 0.1077, 0.7632]], "relaxed_in": "r²SCAN", "starting_structure": "a guess, made by putting other elements into another crystal's structure, and relaxing or resizing it with learned potentials"}, "ground_state": {"method": "r²SCAN", "program": "dft", "energy_above_hull_meV_per_atom": 0, "magnetic_order": "none"}, "notes_on_the_results": {"notes": ["Where the asymmetry is near 1, Vzz's sign and axis say little."]}, "run_times": {"this_property": ["r²SCAN single point with electric field gradients (23 atoms, 112 k-points): 20 s on 16 vCPUs (AMD EPYC)."]}}